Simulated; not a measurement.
{"title": "First ligand exchange, on TiN(111), with a full layer of NH in the places of the next N: ZrCl₄ binds at N–H and loses Cl as HCl", "sort": "first ligand exchange", "process": "Steps of this sort occur in a precursor's half-cycle of atomic layer deposition. These molecules and this surface are one of many combinations that were calculated for comparison, and need not be a working process.", "equation": "N–H* + ZrCl₄ → N–ZrCl₃* + HCl", "notation": "A star marks what is bound to the surface.", "surface": "TiN(111), with a full layer of NH in the places of the next N", "molecules": ["ZrCl₄, zirconium tetrachloride", "HCl, hydrogen chloride"], "series": [{"series": "on several surfaces: ZrCl₄ binds at X–H and loses Cl as HCl", "what_changes": "the surface", "here": "TiN(111), with a full layer of NH in the places of the next N"}, {"series": "on TiN(111), with a full layer of NH in the places of the next N: MCl₄ binds at N–H and loses Cl as HCl", "what_changes": "the central atom M", "here": "Zr"}, {"series": "on TiN(111), with a full layer of NH in the places of the next N: ZrL₄ binds at N–H and loses L as HL", "what_changes": "the ligand L", "here": "Cl"}], "method": {"slab": "The slab was cut from the bulk crystal, with 7 atomic layers, of which 4 are Ti. The lowest 3 are held at the bulk's places. A held layer of O covers its back. The cell has r²SCAN+rVV10's own lattice constants. The full, ordered layer is an idealised ending. For this record DFT relaxed all but the 48 held atoms of the slab's 120 (Ti₄₈N₄₈H₁₂O₁₂), in a periodic cell of 10.35 by 10.35 Å at 120° (0.93 nm²) that is 27.5 Å high.", "dft": "Plane-wave PAW DFT in our DFT code, with a cutoff of 540 eV (around which the plane waves fade out), a 3×3 mesh of k-points shifted from Γ by 0.5 and 0.5 of a step, Gaussian smearing of 0.2 eV and a dipole correction. Each gas is one molecule in a box, at the same cutoff. Structures were converged on r²SCAN+rVV10's own forces, to 0.03 eV/Å unless a doubt says otherwise, by our optimiser, in which a learned potential only chooses the next point. Each energy is then a single point with a search for lower electronic states, magnetic ones included. The values in rev-vdW-DF2 and RPBE are such single points on r²SCAN+rVV10's structures, and not those methods' own minima or saddles. RPBE has no dispersion term, so can put a state that dispersion binds, as it does a large adsorbed molecule, far too high.", "search": "Paths were searched with the potential PET-MAD (PET-MAD-S 1.6, learned from r²SCAN without spin), with D3(BJ) added. From 8 choices of reacting atoms it relaxed 197 poses with the bonds half made, tried to climb from 16 of them to saddles, and drove the bonds from 20 other starts, and found 27 paths, repeats included. The choices were of these sorts: at an NH bonded to three Ti, with that group's own hydrogen; at an NH bonded to three Ti, with the proton of a neighbour, an NH bonded to three Ti; at an NH bonded to three Ti, with that group's own hydrogen, from a start that also touches an NH bonded to three Ti. A second learned potential made 135 further searches for saddles and relaxed 200 poses of the adsorbed gas. 4 of the lowest paths were then tried in DFT. The record gives one that runs downhill from the gas if there is one, and otherwise the lowest, preferring those without side reactions. Each saddle has a negative curvature in DFT, and was followed down on both sides. A lower path, or another reaction altogether, may exist. Any barrier between the gas and the path's start wasn't searched for in DFT.", "zero_point_terms": "They are harmonic, from the vibrations of 10 atoms at and around the reacting bonds, with all the others held. Each is for r²SCAN+rVV10's own states, and needn't suit a method whose value is between others.", "warnings": "The optimiser's points go through the program's interface for dynamics, which can warn of a trajectory's energy whenever the search jumps to an unrelated structure. A real change of electronic state at a given structure shows against its single point, and is then listed as a doubt."}, "known_errors": ["This sort of step missed our check against measurements. Against 4 measured apparent activation energies, of silanes with silica's OH and of water with Al–CH₃, with zero-point terms added, r²SCAN+rVV10 was off by 0.27 eV on average (31% of their mean size), and too low in 2. On the same structures the error was 0.26 eV (30%) in HSE06-D3(BJ), 0.28 eV (33%) in rev-vdW-DF2, 0.48 eV (56%) in RPBE. Of 5 differences over 0.3 eV between those cases, r²SCAN+rVV10 had the right sign in 3, and was off by 0.45 eV (55%) on average. One reference was measured in supercritical CO₂, and one is our slope through two measured rates. No barrier of a metal precursor, or on a nitride, was checked. As a rough test of energies, one molecule's ligand exchanges in r²SCAN+rVV10 released this share of a whole cycle's measured heat, which includes the film's condensation: 72% for Al₂O₃.", "In 97 random steps of this kind, searched with one potential, a second search with twice the tries found a path more than 0.1 eV lower, or one with no barrier, in 16, where barriers averaged 0.9 eV. Three slower ones hadn't ended, and neither search can find a mechanism that wasn't among its routes.", "On our structures, mostly of non-metals, VASP's single points repeated 133 of r²SCAN+rVV10's barriers to 0.008 eV on average (1% of their mean size), and 159 reaction energies to 0.012 eV (1%). A finer k-mesh moved such values by under 0.01 eV on average (under 1%), and by 0.17 eV at most.", "Energies are electronic ones, extrapolated to no smearing, with no zero-point, thermal or entropy terms and no spin–orbit coupling. They hold for this slab and coverage, and the slab's size wasn't varied for this case."], "reacting_bonds": {"site_and_mechanism": "at an NH bonded to three Ti, with that group's own hydrogen", "bonds_to_form": ["H98–Cl123", "Zr121–N97"], "bonds_to_break": ["N97–H98"], "bonds_free_to_break_or_stay": ["Zr121–Cl123"]}, "outcome": "One saddle was found on the path.", "values": [{"quantity": "barrier", "definition": "The energy of the saddle less that of the path's start.", "eV": {"r²SCAN+rVV10": 0.52, "rev-vdW-DF2": 0.46, "RPBE": 0.47}, "agreement": "The slab's 2 methods with dispersion span 0.06 eV, or 12% of r²SCAN+rVV10's value.", "zero_point_term_to_add_eV": {"r²SCAN+rVV10": -0.14}}, {"quantity": "saddle's energy from the gas", "definition": "The energy of the saddle less that of the reactants apart. It's negative where the saddle lies below the gas's level.", "eV": {"r²SCAN+rVV10": -1.13, "rev-vdW-DF2": -0.96, "RPBE": 0.79}, "agreement": "The slab's 2 methods with dispersion agree on the sign, and span 0.17 eV, or 15% of r²SCAN+rVV10's value. RPBE, without dispersion, has the opposite sign to r²SCAN+rVV10.", "zero_point_term_to_add_eV": {"r²SCAN+rVV10": -0.11}}, {"quantity": "reverse barrier", "definition": "The energy of the saddle less that of the path's end.", "eV": {"r²SCAN+rVV10": 0.45, "rev-vdW-DF2": 0.45, "RPBE": 0.74}, "agreement": "The slab's 2 methods with dispersion span 0.00 eV, or 0% of r²SCAN+rVV10's value.", "zero_point_term_to_add_eV": {"r²SCAN+rVV10": -0.03}}, {"quantity": "largest rise", "definition": "Each method's own largest rise from one state to a later one, between the reactants and the products, among the states that it calculated. In r²SCAN+rVV10 it's from the path's start to the saddle.", "eV": {"r²SCAN+rVV10": 0.52, "rev-vdW-DF2": 0.46, "RPBE": 0.79}, "agreement": "The slab's 2 methods with dispersion span 0.06 eV, or 12% of r²SCAN+rVV10's value.", "zero_point_term_to_add_eV": {"r²SCAN+rVV10": -0.14}}, {"quantity": "adsorption energy", "definition": "The energy of the path's start less that of the reactants apart. It's negative where the gas binds, before it reacts. Only places near the reacting sites were searched.", "eV": {"r²SCAN+rVV10": -1.65, "rev-vdW-DF2": -1.43, "RPBE": 0.32}, "agreement": "The slab's 2 methods with dispersion agree on the sign, and span 0.22 eV, or 13% of r²SCAN+rVV10's value. RPBE, without dispersion, has the opposite sign to r²SCAN+rVV10.", "zero_point_term_to_add_eV": {"r²SCAN+rVV10": 0.03}}, {"quantity": "reaction energy", "definition": "The energy of the products apart less that of the reactants apart. It's negative where the step releases energy. The surface after was relaxed from this path's end, and may not be in its lowest form.", "eV": {"r²SCAN+rVV10": -1.15, "rev-vdW-DF2": -1.02, "RPBE": 0.09}, "agreement": "The slab's 2 methods with dispersion agree on the sign, and span 0.13 eV, or 11% of r²SCAN+rVV10's value. RPBE, without dispersion, has the opposite sign to r²SCAN+rVV10.", "zero_point_term_to_add_eV": {"r²SCAN+rVV10": -0.11}}, {"quantity": "reaction energy before anything leaves", "definition": "The energy of the path's end less that of the reactants apart.", "eV": {"r²SCAN+rVV10": -1.58, "rev-vdW-DF2": -1.42, "RPBE": 0.05}, "agreement": "The slab's 2 methods with dispersion agree on the sign, and span 0.16 eV, or 10% of r²SCAN+rVV10's value. RPBE, without dispersion, has the opposite sign to r²SCAN+rVV10.", "zero_point_term_to_add_eV": {"r²SCAN+rVV10": -0.08}}, {"quantity": "desorption energy of what leaves", "definition": "The energy of the products apart less that of the path's end. It includes the surface's relaxation afterwards, and no barrier to it was searched for.", "eV": {"r²SCAN+rVV10": 0.43, "rev-vdW-DF2": 0.4, "RPBE": 0.04}, "agreement": "The slab's 2 methods with dispersion agree on the sign, and span 0.03 eV, or 7% of r²SCAN+rVV10's value. RPBE, without dispersion, has the same sign as r²SCAN+rVV10.", "zero_point_term_to_add_eV": {"r²SCAN+rVV10": -0.03}}], "rate_constants": {"about": "log₁₀ of rates in s⁻¹ over one saddle at one site, by harmonic transition-state theory. Each takes its method's energies, and r²SCAN+rVV10's quantum vibrations of the atoms that the zero-point terms cover, with those under 50 cm⁻¹ raised to that. The spread is that of the methods with dispersion. It isn't the whole error, since tunnelling, other paths, anharmonic motion and the other atoms' entropy are left out. None is given where a barrier is too low for the theory, or from a molecule that the method binds by under 3kT. They haven't been checked against measurements, and aren't rates of growth or etching.", "tables": [{"of": "From the path's start over the saddle. The molecule can desorb instead, so this doesn't rank gases by how readily they react.", "rates": [{"celsius": 100, "log10_per_second": {"r²SCAN+rVV10": 7.6, "rev-vdW-DF2": 8.4, "RPBE": null}, "spread_in_decades": 0.8}, {"celsius": 200, "log10_per_second": {"r²SCAN+rVV10": 8.8, "rev-vdW-DF2": 9.3, "RPBE": null}, "spread_in_decades": 0.5}, {"celsius": 300, "log10_per_second": {"r²SCAN+rVV10": 9.5, "rev-vdW-DF2": 10.0, "RPBE": null}, "spread_in_decades": 0.5}, {"celsius": 400, "log10_per_second": {"r²SCAN+rVV10": 10.0, "rev-vdW-DF2": 10.5, "RPBE": null}, "spread_in_decades": 0.5}]}, {"of": "Backwards from the path's end over the saddle. The molecule can desorb instead, so this doesn't rank gases by how readily they react.", "rates": [{"celsius": 100, "log10_per_second": {"r²SCAN+rVV10": 5.5, "rev-vdW-DF2": 5.5, "RPBE": null}, "spread_in_decades": 0.0}, {"celsius": 200, "log10_per_second": {"r²SCAN+rVV10": 6.6, "rev-vdW-DF2": 6.6, "RPBE": null}, "spread_in_decades": 0.0}, {"celsius": 300, "log10_per_second": {"r²SCAN+rVV10": 7.3, "rev-vdW-DF2": 7.4, "RPBE": null}, "spread_in_decades": 0.1}, {"celsius": 400, "log10_per_second": {"r²SCAN+rVV10": 7.8, "rev-vdW-DF2": 7.9, "RPBE": null}, "spread_in_decades": 0.1}]}]}, "notes": ["A separate search over sites and conformers found no product of this equation alone that lies more than 0.05 eV below this path's."], "states": {"about": "All of these are r²SCAN+rVV10's, unless a key names another method. An atom's number is its place in the cell, and a bonded neighbour is any atom within about 1.3 times the sum of the covalent radii, which at a saddle can be a mere contact. Energies count from the surface before the step, with any arriving gas far away. An imaginary wavenumber is from DFT's curvature along a direction that the optimiser's model gave, so its size is a lower limit. Stiff vibrations are the harmonic ones above 1300 cm⁻¹, of the atoms around the reacting bonds alone. Where a molecule has no bound empty level, its LUMO is a state of its box. The dipole is the whole cell's, and is positive where its positive end is on top.", "in_order": [{"state": "the surface before the step", "is": "a minimum", "lengths_Å": {"N97–H98": 1.01}, "stiff_vibrations_per_cm": [3510], "bonded_neighbours_Å": {"N97": "H98 1.01, Ti82 2.03, Ti79 2.03, Ti83 2.03", "H98": "N97 1.01"}, "bader_charges_e": {"N97": -1.45, "H98": 0.35}, "work_function_eV": 2.49, "dipole_e_Å": 1.76}, {"state": "the arriving gas", "is": "a molecule of ZrCl₄", "lengths_Å": {"Zr121–Cl123": 2.32}, "bonded_neighbours_Å": {"Zr121": "Cl123 2.32, Cl122 2.32, Cl125 2.32, Cl124 2.32", "Cl123": "Zr121 2.32"}, "bader_charges_e": {"Zr121": 2.35, "Cl123": -0.59}, "homo_lumo_gap_eV": {"r²SCAN+rVV10": 5.3}}, {"state": "the path's start", "is": "a minimum", "energy_eV": -1.65, "lengths_Å": {"H98–Cl123": 2.03, "Zr121–N97": 2.3, "N97–H98": 1.04, "Zr121–Cl123": 2.54}, "stiff_vibrations_per_cm": [3018], "bonded_neighbours_Å": {"N97": "H98 1.04, Ti79 2.06, Ti83 2.06, Ti82 2.15, Zr121 2.30", "H98": "N97 1.04, Zr121 2.37", "Zr121": "N97 2.30, N93 2.46, N99 2.46, H98 2.37, Cl124 2.48, Cl125 2.50, Cl122 2.50, Cl123 2.54", "Cl123": "Zr121 2.54"}, "bader_charges_e": {"N97": -1.61, "H98": 0.43, "Zr121": 2.43, "Cl123": -0.65, "sum over the atoms from the gas": -0.19}, "work_function_eV": 5.87, "dipole_e_Å": 0.03, "other_bonds_since_the_reactants": "N93–Zr121 and N99–Zr121 formed"}, {"state": "the saddle", "is": "a saddle", "energy_eV": -1.13, "lengths_Å": {"H98–Cl123": 1.44, "Zr121–N97": 2.21, "N97–H98": 1.52, "Zr121–Cl123": 3.31}, "angles_deg": {"N97–H98–Cl123": 173, "Zr121–Cl123–H98": 45, "H98–N97–Zr121": 82, "Cl123–Zr121–N97": 61}, "imaginary_wavenumber_per_cm": 278, "bonded_neighbours_Å": {"N97": "Ti79 2.06, Ti83 2.06, Ti82 2.08, Zr121 2.21", "H98": "Cl123 1.44", "Zr121": "N97 2.21, N99 2.32, N93 2.32, Cl125 2.44, Cl122 2.44, Cl124 2.49", "Cl123": "H98 1.44"}, "bader_charges_e": {"N97": -1.62, "H98": 0.39, "Zr121": 2.44, "Cl123": -0.5}, "work_function_eV": 5.58, "dipole_e_Å": 0.17, "other_bonds_since_the_reactants": "N93–Zr121 and N99–Zr121 formed"}, {"state": "the path's end", "is": "a minimum", "energy_eV": -1.58, "lengths_Å": {"H98–Cl123": 1.29, "Zr121–N97": 2.11, "N97–H98": 3.65, "Zr121–Cl123": 4.65}, "stiff_vibrations_per_cm": [2826], "bonded_neighbours_Å": {"N97": "Ti82 1.99, Ti79 2.02, Ti83 2.03, Zr121 2.11", "H98": "Cl123 1.29", "Zr121": "N97 2.11, N93 2.31, N99 2.31, Cl122 2.45, Cl125 2.45, Cl124 2.49", "Cl123": "H98 1.29"}, "bader_charges_e": {"N97": -1.59, "H98": 0.33, "Zr121": 2.43, "Cl123": -0.33}, "work_function_eV": 5.29, "dipole_e_Å": 0.32, "other_bonds_since_the_reactants": "N93–Zr121 and N99–Zr121 formed"}, {"state": "the surface after the step", "is": "a minimum", "lengths_Å": {"Zr121–N97": 2.11}, "bonded_neighbours_Å": {"N97": "Ti82 1.98, Ti79 2.03, Ti83 2.03, Zr121 2.11", "Zr121": "N97 2.11, N99 2.33, N93 2.33, Cl125 2.43, Cl122 2.43, Cl124 2.50"}, "bader_charges_e": {"N97": -1.59, "Zr121": 2.43}, "work_function_eV": 5.26, "dipole_e_Å": 0.34, "other_bonds_since_the_reactants": "N93–Zr121 and N99–Zr121 formed"}, {"state": "the leaving gas", "is": "a molecule of HCl", "lengths_Å": {"H98–Cl123": 1.28}, "stiff_vibrations_per_cm": [2975], "bonded_neighbours_Å": {"H98": "Cl123 1.28", "Cl123": "H98 1.28"}, "bader_charges_e": {"H98": 0.29, "Cl123": -0.29}, "homo_lumo_gap_eV": {"r²SCAN+rVV10": 7.77}}]}, "structures": {"about": "Positions in Å of the reacting groups and the atoms that hold them, with the vacuum along +z. The slab is periodic in its plane, so two bonded atoms may be printed a cell apart. The minima and saddles are r²SCAN+rVV10's.", "the path's start": "Ti79 0.85 7.45 14.26; Ti82 3.46 5.96 14.23; Ti83 3.47 8.96 14.26; N93 0.07 8.96 15.42; N97 2.56 7.52 15.40; H98 2.89 6.94 16.20; N99 2.55 10.39 15.42; Zr121 1.81 8.81 17.15; Cl122 -0.17 7.62 18.12; Cl123 2.95 6.82 18.23; Cl124 0.68 10.79 18.14; Cl125 3.83 9.92 18.12", "the saddle": "Ti79 0.87 7.44 14.29; Ti82 3.43 6.01 14.30; Ti83 3.47 8.94 14.29; N93 0.07 8.97 15.44; N97 2.57 7.50 15.46; H98 3.01 6.73 16.70; N99 2.55 10.40 15.44; Zr121 1.77 8.88 17.00; Cl122 0.22 7.44 18.21; Cl123 3.36 6.14 17.96; Cl124 0.66 10.80 18.12; Cl125 3.80 9.50 18.21", "the path's end": "Ti79 0.86 7.44 14.26; Ti82 3.42 6.03 14.36; Ti83 3.47 8.95 14.26; N93 0.07 8.94 15.46; N97 2.56 7.52 15.36; H98 3.40 6.11 18.63; N99 2.57 10.39 15.46; Zr121 1.84 8.76 16.92; Cl122 0.78 7.00 18.26; Cl123 4.03 4.99 18.55; Cl124 0.78 10.61 18.20; Cl125 3.89 8.79 18.26"}, "run_times": ["search for the step's paths with the learned potential PET-MAD and D3(BJ) (125 atoms): 2,560 s on 16 vCPUs (Intel Xeon).", "first guesses at the step's saddles with the learned potential PET-MAD and D3(BJ) (125 atoms): 449 s on 16 vCPUs (AMD EPYC).", "searches for saddles and their ends with a learned potential, and not DFT, 3 runs (125 atoms): 13 to 232 s each on one shared H100.", "turning groups about their bonds, with no energies: 3 s on 4 vCPUs (AMD EPYC).", "relaxations with a learned potential, and not DFT, 2 runs (123 to 125 atoms): 17 to 37 s each on one shared H100.", "checks of the proposed structures with the learned potential PET-MAD and D3(BJ), 2 runs (125 atoms): 39 to 349 s each on 8 vCPUs (AMD EPYC).", "r²SCAN+rVV10 relaxation in our DFT code, with the learned potential PET-MAD choosing the steps, 6 runs (120 to 125 atoms): 115 to 257 s each on 16 vCPUs (AMD EPYC, Intel Xeon).", "r²SCAN+rVV10 single point in our DFT code, with a search for lower electronic states, 9 runs (120 to 125 atoms): 721 to 6,979 s each on 16 vCPUs (AMD EPYC, Intel Xeon, Intel Xeon 6975P-C).", "r²SCAN+rVV10 relaxation of a molecule in our DFT code, with the learned potential PET-MAD choosing the steps, 2 runs (2 to 5 atoms): 15 to 16 s each on 8 vCPUs (AMD EPYC).", "r²SCAN+rVV10 single point of a molecule in our DFT code, with a search for lower electronic states, 2 runs (2 to 5 atoms): 21 to 25 s each on 8 vCPUs (AMD EPYC, AMD EPYC 9755).", "r²SCAN+rVV10 search for saddles and their ends in our DFT code, with the learned potential PET-MAD choosing the steps (125 atoms): 5,712 s on 16 vCPUs (AMD EPYC).", "search for the lowest product with the learned potential PET-MAD and D3(BJ) (125 atoms): 397 s on 16 vCPUs (AMD EPYC).", "rev-vdW-DF2 single point of a molecule in our DFT code, with a search for lower electronic states, 2 runs (2 to 5 atoms): 16 to 18 s each on 8 vCPUs (AMD EPYC).", "RPBE single point of a molecule in our DFT code, with a search for lower electronic states, 2 runs (2 to 5 atoms): 8 to 9 s each on 8 vCPUs (AMD EPYC).", "rev-vdW-DF2 single point in our DFT code, with a search for lower electronic states (120 atoms): 443 s on 16 vCPUs (AMD EPYC).", "RPBE single point in our DFT code, with a search for lower electronic states (120 atoms): 341 s on 16 vCPUs (AMD EPYC).", "rev-vdW-DF2 single points on 4 structures in our DFT code, with a search for lower electronic states (125 atoms): 1,964 s on 16 vCPUs (Intel Xeon).", "RPBE single points on 4 structures in our DFT code, with a search for lower electronic states (125 atoms): 2,798 s on 16 vCPUs (Intel Xeon).", "r²SCAN+rVV10 force constants by finite differences in our DFT code, 5 runs (120 to 125 atoms): 1,318 to 3,858 s each on 16 vCPUs (AMD EPYC, Intel Xeon).", "r²SCAN+rVV10 force constants by finite differences in our DFT code, 2 runs (2 to 5 atoms): 32 to 84 s each on 8 vCPUs (AMD EPYC)."]}